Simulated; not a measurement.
{"formula": "Ca2Ni3RuAs4", "space_group": "P-4m2", "property": "electric field gradients and quadrupole couplings", "method": {"name": "r²SCAN", "program": "our DFT code", "known_error": "In our tests on 74 crystals, none a known magnet or with a U, 83 quadrupole couplings lay typically 10% from the measured ones, but small ones can be far off, and in four salts with nearly degenerate d orbitals Fe's Mössbauer splittings were mostly 1.6 to 3 times too large."}, "notes": ["The gradients are for atoms at rest. Vzz is the tensor's principal value of largest size. A coupling is the size of eQVzz/h, for the isotope's tabulated quadrupole moment Q (Stone, IAEA, INDC(NDS)-0833, 2021). A site's number counts its element's sites in the structure's order.", "The gradients are those of the magnetic state, whose order, uneven filling of the orbitals or slight distortion can give a site a gradient or an asymmetry that the structure's symmetry forbids. Where it makes a site's atoms differ, the largest is given. An NQR line leaves out the hyperfine field of that order, which would split it."], "caution": "Some of these results are doubtful; see the notes after them.", "values": {"sites": {"Ca": {"Vzz_1e21_V_per_m2": -0.29, "asymmetry": 0.59, "isotope": "43Ca", "quadrupole_coupling_size_MHz": 0.282, "highest_NQR_line_MHz": 0.058}, "Ni1": {"Vzz_1e21_V_per_m2": -1.85, "asymmetry": 0.0, "isotope": "61Ni", "quadrupole_coupling_size_MHz": 7.25, "highest_NQR_line_MHz": 3.63}, "Ni2": {"Vzz_1e21_V_per_m2": 1.29, "asymmetry": 0.89, "isotope": "61Ni", "quadrupole_coupling_size_MHz": 5.04, "highest_NQR_line_MHz": 2.83}, "Ru": {"Vzz_1e21_V_per_m2": -3.92, "asymmetry": 0.0, "isotope": "101Ru", "quadrupole_coupling_size_MHz": 43.7, "highest_NQR_line_MHz": 13.1}, "As1": {"Vzz_1e21_V_per_m2": -13.2, "asymmetry": 0.0, "Vzz_axis": "along c", "isotope": "75As", "quadrupole_coupling_size_MHz": 99.4, "highest_NQR_line_MHz": 49.7}, "As2": {"Vzz_1e21_V_per_m2": -12.9, "asymmetry": 0.0, "Vzz_axis": "along c", "isotope": "75As", "quadrupole_coupling_size_MHz": 97.3, "highest_NQR_line_MHz": 48.7}, "As3": {"Vzz_1e21_V_per_m2": 4.41, "asymmetry": 0.24, "Vzz_axis": "at right angles to c", "isotope": "75As", "quadrupole_coupling_size_MHz": 33.2, "highest_NQR_line_MHz": 16.7}}}, "structure": {"cell": {"a": 4.127, "c": 9.684}, "sites": [["Ca", "2g", 0, 0.5, 0.2582], ["Ni", "1a", 0, 0, 0], ["Ni", "2g", 0, 0.5, 0.6204], ["Ru", "1b", 0.5, 0.5, 0], ["As", "1c", 0.5, 0.5, 0.5], ["As", "1d", 0, 0, 0.5], ["As", "2g", 0, 0.5, 0.8627]], "relaxed_in": "r²SCAN", "starting_structure": "a calculated one from the Alexandria database"}, "ground_state": {"method": "r²SCAN", "program": "our DFT code", "energy_above_hull_meV_per_atom": 35, "magnetic_order": "ferromagnetic", "kind_of_order_is_decided_in_this_method": false}, "notes_on_the_results": {"notes": ["By Löwdin's projections, As1's p orbital along the axis of Vzz holds 1.41 electrons, and the two across it 1.15 each on average; As2's p orbital along the axis of Vzz holds 1.40 electrons, and the two across it 1.15 each on average; As3's p orbital along the axis of Vzz holds 1.29 electrons, and the two across it 1.26 each on average. These counts move charge from anions to cations, so they compare only between sites with like neighbours, and to about 0.03 electron. In our tests such counts followed large changes of a gradient, but not always those of about 10%.", "The gradient at Ni1 and Ni2 is less sure than the known error says. In our repeats of gradients over 0.3 × 10²¹ V/m² that passed our other checks, our DFT code's and VASP's sizes differed by over a quarter at 17 of 48 sites of Ni and 12 of 44 of Ir, against 4% of all others.", "At Ca, Ni1, Ni2 and Ru, a coarser mesh of k-points may change the gradient by up to a quarter, or by 0.04 × 10²¹ V/m² where it is small.", "Where the asymmetry is near 1, Vzz's sign and axis say little.", "The remaining notes are on the crystal's structure and ground state.", "The magnetic order is undecided, since the lowest states are too close to rank with confidence. DFT often gives a metal weak moments that the real one lacks, so this one's may not be real."]}, "run_times": {"this_property": ["Our DFT code, r²SCAN single point with electric field gradients, 2 runs (10 atoms, spin-polarised): 66 s (1,152 k-points) and 2.1 min (2,352 k-points) on 16 vCPUs (AMD EPYC).", "Our DFT code, r²SCAN single point (10 atoms, 576 k-points, spin-polarised): 39 s on 16 vCPUs (AMD EPYC).", "Together these used 61 vCPU-minutes."]}}